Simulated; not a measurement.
{"formula": "Sr3Al2O5Cl2", "space_group": "P2_12_12_1", "property": "refractive index and optical absorption", "method": {"name": "r²SCAN by independent particles, moved to HSE06's gap, without excitons, local fields, phonons or spin–orbit coupling", "program": "dft", "known_error": "In our tests on 54 crystals with direct gaps over 1.2 eV, it missed the refractive index measured below the gap by 3% on average, while Abbe numbers were about a quarter too high, and absorption near the edge was often only half the measured."}, "notes": ["The remaining notes are on the crystal's structure and ground state.", "The gap in r²SCAN is typically 20 to 30% too narrow, by our tests."], "values": {"refractive_index_at_long_wavelengths": 1.7, "electronic_permittivity": 2.88, "refractive_index_at_589_nm": 1.72, "birefringence_at_long_wavelengths": 0.001, "birefringence_at_589_nm": 0.001, "abbe_number": 53, "onset_of_direct_absorption_at_1_per_μm_eV": 6.2, "onset_above_band_gap_eV": 0.33, "onset_of_direct_absorption_at_10_per_μm_eV": 7.12, "direct_absorption_at_589_nm_per_μm": 0, "efficiency_of_an_ideal_solar_cell_0.5_μm_thick_by_direct_absorption_percent": 0.0}, "structure": {"cell": {"a": 9.423, "b": 9.415, "c": 9.426}, "sites": [["Sr", "4a", -0.0027, 0.2377, 0.4111], ["Sr", "4a", 0.0889, 0.9815, 0.7481], ["Sr", "4a", 0.2369, 0.5888, 0.4888], ["Al", "4a", 0.0984, 0.0929, 0.1004], ["Al", "4a", 0.0956, 0.8988, 0.4064], ["O", "4a", 0.0016, 0.9797, 0.9925], ["O", "4a", 0.0196, 0.4972, 0.9894], ["O", "4a", 0.0161, 0.7361, 0.3569], ["O", "4a", 0.1429, 1.0073, 0.2614], ["O", "4a", 0.2445, 0.8563, 0.5126], ["Cl", "4a", 0.1831, 0.2883, 0.6882], ["Cl", "4a", 0.2047, 0.6764, 0.8008]], "relaxed_in": "r²SCAN", "starting_structure": "a measured one from the Crystallography Open Database"}, "ground_state": {"method": "r²SCAN", "program": "dft", "energy_above_hull_meV_per_atom": 0, "magnetic_order": "none"}, "notes_on_the_results": {"notes": ["Every transition is moved up by 0.91 eV, which makes the least direct gap 5.87 eV, as in HSE06. That is also its band gap.", "The transition across r²SCAN's least direct gap, at Γ, is weak: its Kane energy 2|p|²/m is 0.42 eV, as a mean over polarisations (0.47 along a, 0.35 along b and 0.45 along c). That is summed over the 3 transitions within about 0.03 eV of the lowest. The first transition at that point whose mean Kane energy is 1 eV or more lies 0.34 eV higher.", "Direct absorption that is under 1 per μm, but can still matter in a thick piece, begins at the least direct gap of 5.87 eV.", "The polarisations' onsets lie close together: their spread, from where one reaches 1 per μm to where all do, is 0.02 eV.", "Up to 13 eV, the mean ε₂, smoothed by 0.1 eV, has peaks of 4.5 at 9.3 eV and 4.5 at 10.2 eV.", "The onsets share the error of HSE06's gap. In our tests on crystals other than halides to which it gave 4 to 6 eV, HSE06 missed 14 measured band gaps by 0.4 eV on average, nearly always too narrow, and 28 edges of absorption by as much, either way."]}, "run_times": {"this_property": ["HSE06 single point with band energies (48 atoms, 8 k-points, bands at 4 k-points): 26 s on 32 vCPUs (AMD EPYC).", "r²SCAN single point with independent-particle optics (48 atoms, 3×3×3 k-mesh, 386 bands, k·p interpolation between the k-points): 89 s on 16 vCPUs (AMD EPYC).", "r²SCAN single point with independent-particle optics (48 atoms, 3×3×3 k-mesh, 1 k-point for the optics, 160 empty bands): 46 s on 16 vCPUs (AMD EPYC).", "Together these used 50 vCPU-minutes."]}}